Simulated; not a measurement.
{"formula": "HfFeIrAl", "space_group": "F-43m", "property": "dielectric response", "method": {"name": "r²SCAN perturbation theory, at 0 K", "program": "dft", "known_error": "In our tests against measurements, in r²SCAN, electronic permittivities over 5, in transition metals' compounds, were typically 16% too high (12 crystals), and static ones over 40 were from 6 to 130% too high, the largest worst (8, mostly measured at room temperature)."}, "notes": ["In our tests on crystals that have gaps under 1.5 eV and no Pb or Bi, the electronic permittivity was up to 40% off.", "The indices and the reflectance, at normal incidence, hold well below the gap and above the vibrations, and the polarisability is by Clausius and Mossotti's relation.", "The listed frequencies are harmonic, at Γ and transverse, with each degenerate set given once. Stability away from Γ wasn't calculated.", "The static permittivity is for a cell that keeps its shape, so it leaves out any part from a piezoelectric strain.", "The values leave out spin–orbit coupling.", "The remaining notes are on the crystal's structure and ground state.", "r²SCAN puts the magnetic metals Cr, Fe and Co too low in energy beside many of their compounds, so one that has been made can seem unstable, most of all where that element is among its competing phases.", "In an intermetallic compound, boride, carbide or silicide of a transition metal, the gap in r²SCAN can be too wide as well as too narrow."], "caution": "Some of these results are doubtful; see the notes after them.", "structure": {"cell": {"a": 6.146}, "sites": [["Hf", "4a", 0, 0, 0], ["Fe", "4c", 0.25, 0.25, 0.25], ["Ir", "4d", 0.75, 0.75, 0.75], ["Al", "4b", 0.5, 0.5, 0.5]], "relaxed_in": "r²SCAN", "starting_structure": "a calculated one from the Open Quantum Materials Database"}, "values": {"static_permittivity": 41.3, "electronic_permittivity": 28.8, "ionic_permittivity": 12.5, "refractive_index": 5.37, "principal_refractive_indices": [5.367, 5.367, 5.367], "birefringence": 0.0, "reflectance_below_the_gap": 0.47, "electronic_polarisability_Å3_per_formula_unit": 12.5, "static_permittivity_tensor": [[41.3, 0, 0], [0, 41.3, 0], [0, 0, 41.3]], "electronic_permittivity_tensor": [[28.8, 0, 0], [0, 28.8, 0], [0, 0, 28.8]], "born_charges_e": [{"site": "Hf", "mean": 5.0}, {"site": "Fe", "mean": -3.66}, {"site": "Ir", "mean": -4.33}, {"site": "Al", "mean": 2.99}], "infrared_active_frequencies_cm-1": [186, 239, 297], "permittivity_that_each_adds": [6.69, 1.88, 3.92], "other_optical_frequencies_cm-1": [], "highest_polar_longitudinal_frequency_cm-1": 321}, "ground_state": {"method": "r²SCAN", "program": "dft", "energy_above_hull_meV_per_atom": 50, "magnetic_order": "none"}, "notes_on_the_results": {"notes": ["The k-mesh may be coarse for the vibrations. It wasn't refined further, since a small error in their forces would change the static permittivity by under 4%.", "The least direct gap is only 0.56 eV in r²SCAN, whose gaps are usually too narrow, so the electronic permittivity and the figures that grow with it may be too large. In our tests r²SCAN's ε∞ was 7% above measurement in GaAs, but 29% in Cu₂O, whose band edge has d states.", "Of the 12.5 that the ions add to the mean permittivity, 6.69 comes from the vibration at 186 cm⁻¹ (kinetic energy 51% Hf and 49% Ir), 3.92 from that at 297 cm⁻¹ (91% Al) and 1.88 from that at 239 cm⁻¹ (81% Fe). The polar vibrations' mean frequency, weighted by what each adds and taken over inverse squares, is 215 cm⁻¹.", "The lowest optical vibration's kinetic energy is 51% Hf and 49% Ir, and the highest one's 91% Al."]}, "run_times": {"this_property": ["r²SCAN DFPT Γ-point phonons, permittivity and Born charges with their ground state (4 atoms, 9×9×9 k-mesh, 19×19×19 k-mesh for the density and further k-points of its own for the field's response): 2.3 min on 4 vCPUs (AMD EPYC)."]}}